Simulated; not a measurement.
{"formula": "SiC", "space_group": "P3m1", "property": "point defect", "of": {"defect": "Al on Si's site", "site": ["Si", "1b", "1/3", "2/3", 0.1001]}, "method": {"name": "HSE06 supercell at one k-point, with the atoms held where r²SCAN left them after a search in PBEsol, and corrected for its size", "program": "VASP 6.6.1, with our DFT code for the band gap and the permittivities, and pydefect 0.10.1 for the correction", "known_error": "Only two deep acceptors' levels were checked, which were 0.06 and 0.13 eV deeper than measured; it binds localised holes less deeply than our study in r²SCAN, by up to 2 eV in the widest gaps."}, "notes": ["Only the nearest neighbours are listed, so longer bonds may be left out.", "The remaining notes are on the crystal's structure and ground state.", "The gap in r²SCAN is typically 20 to 30% too narrow, by our tests."], "caution": "Some of these results are doubtful; see the notes after them.", "values": {"host_band_gap_eV": 2.9, "stable_charges": [0, -1], "further_charges_may_be_stable": true, "transition_levels": [{"charges": "0/-1", "above_valence_band_eV": 0.37, "below_conduction_band_eV": 2.53}]}, "measured": ["Measured on SiC (6H, P63mc): defect level above the valence band 200 meV (for Al, acceptor, shallowest level).", "Measured on SiC (6H, P63mc): defect level above the valence band 239 meV, or 0.239 eV (for Al, acceptor, h site (Si site)).", "Measured on SiC (phase not stated): defect level above the valence band 0.28 eV (for Al, acceptor, optical depth, first of three centers, photoionization).", "Measured on SiC (phase not stated): defect level above the valence band 260 meV, or 0.26 eV (for Al, acceptor).", "Measured on SiC (phase not stated): defect level above the valence band 260 meV (for Al, acceptor).", "Measured on SiC (4H, P63mc): defect level above the valence band 0.2 eV (for Al, acceptor)."], "structure": {"cell": {"a": 3.078, "c": 25.182}, "sites": [["Si", "1a", 0, 0, 0], ["Si", "1a", 0, 0, 0.2001], ["Si", "1a", 0, 0, 0.4001], ["Si", "1a", 0, 0, 0.6002], ["Si", "1b", "1/3", "2/3", 0.1001], ["Si", "1b", "1/3", "2/3", 0.5002], ["Si", "1b", "1/3", "2/3", 0.8001], ["Si", "1c", "2/3", "1/3", 0.3001], ["Si", "1c", "2/3", "1/3", 0.7], ["Si", "1c", "2/3", "1/3", 0.9001], ["C", "1a", 0, 0, 0.075], ["C", "1a", 0, 0, 0.275], ["C", "1a", 0, 0, 0.4751], ["C", "1a", 0, 0, 0.6752], ["C", "1b", "1/3", "2/3", 0.1753], ["C", "1b", "1/3", "2/3", 0.5754], ["C", "1b", "1/3", "2/3", 0.8753], ["C", "1c", "2/3", "1/3", 0.3753], ["C", "1c", "2/3", "1/3", 0.775], ["C", "1c", "2/3", "1/3", 0.9751]], "relaxed_in": "r²SCAN", "starting_structure": "a measured one from the Crystallography Open Database"}, "ground_state": {"method": "r²SCAN", "program": "our DFT code", "energy_above_hull_meV_per_atom": 0, "magnetic_order": "none"}, "notes_on_the_results": {"notes": ["Charges from +1 to −1 were calculated, in a supercell of 180 atoms whose images lie 9.2 Å apart. There, at one mean-value k-point, away from Γ, VASP relaxed ten defect structures with PBEsol, and then, with r²SCAN, the best at each charge that the defect held. A relaxation stops, often at its first step in the second functional, once it is predicted to gain under 4 meV more in the first or 8 meV in the second, and that gain is counted. One that runs out of steps may have up to 50 meV left. The size correction (after Kumagai and Oba) uses a static permittivity of 9.8 to 10.3 by axis. Of three sites it is on the one that is lowest at a charge of −1, by 0.06 and 0.08 eV in PBEsol. Its other charges were started only there, and on another site its levels may differ. Of the ten sites that Si has, only three were calculated.", "VASP then ran HSE06 on three of the defect's structures and on the perfect cell, with the atoms held. Those are the states that were stable in r²SCAN or might become so, and the hybrid hasn't tested any other charge. The valence-band top is the perfect cell's highest level, moved by r²SCAN's step from its k-point to the true top, and the gap of 2.9 eV is HSE06's by our DFT code.", "As the Fermi level rises through the gap, the defect's charge goes from 0 to −1. (0/−1) lies 0.37 eV above the valence-band top and 2.53 eV below the conduction-band bottom. No positive state was found to be stable in the gap (but no starting structure put a second hole into the first one's distortion).", "Counting from the valence-band top, the study from r²SCAN's energies, in the same gap, has (0/−1) at 0.51 eV. That study's energy at a charge of 0 isn't plain r²SCAN's, whose self-interaction tends to spread a carrier. The trapped hole's energy is taken from its orbital, as calculated in the same structure without that carrier.", "At a charge of −1, it has 4 C at 1.97 Å, where Si had 4 C at 1.89 Å. At a charge of 0, with one unpaired electron and 42% of the atoms' spin on three C, it has 4 C at 1.97 to 2.01 Å, where Si had 4 C at 1.89 Å.", "With self-interaction taken out, the study in r²SCAN traps a hole 0.51 eV from the valence-band top, at a charge of 0. Methods can differ by half an eV or more on such a carrier, even on one structure.", "HSE06 often makes so wide a gap too narrow, by a few tenths of an eV or, in the widest, by over 2 eV, so levels may lie further from one edge or both than is given, and one just inside the true gap may be missed.", "The remaining notes are on the crystal's structure and ground state.", "Another structure of this formula is level with the crystal within the error of its estimate. The estimate rests on a stored DFT result in VASP's r²SCAN, shifted by a fit to the scale of our DFT code's r²SCAN. Only the shift depends on a structure that a learned potential relaxed."]}, "run_times": {"this_property": ["Our DFT code, r²SCAN single point (20 atoms, 64 k-points): 9 s on 4 vCPUs (AMD EPYC 7R13).", "Our DFT code, HSE06 single point (20 atoms, 64 k-points): 28 s on 16 vCPUs (AMD EPYC).", "Our DFT code, r²SCAN single point with band energies (20 atoms, 144 k-points, bands at 4 k-points): 10 s on 4 vCPUs (Intel Xeon 6975P-C).", "Our DFT code, r²SCAN DFPT Γ-point phonons, permittivity and Born charges with their ground state (20 atoms, 64 k-points, further k-points of its own for the field's response): 5 s on one H100 GPU.", "pydefect, finite-size charge corrections, 16 runs: 3 to 5 s each on 4 vCPUs, summing to 64 s.", "Its runs, timed or not, include those on the perfect crystal, and the semilocal search for the defect's structures."]}}